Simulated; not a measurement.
{"formula": "NiPS3", "space_group": "C2/m", "property": "relaxed structure and ground state", "method": {"name": "PBE", "program": "dft", "in_general": "The crystal is relaxed with density functional theory in a plane-wave PAW code, using PBE, a GGA functional, with spin. DFT starts from a learned potential's guess (PET-MAD or PET-OMat) where that lies near the starting structure, and from the starting structure too where the guess goes far. A few collinear magnetic orders are tried wherever a moment survives, and the relaxation keeps the starting symmetry unless such an order lowers it. All this is at 0 K, for perfectly ordered crystals, without zero-point energy, spin–orbit coupling, a Hubbard U or long-range dispersion forces."}, "values": {"volume_Å3_per_atom": 21.65, "density_g_per_cm3": 2.85, "formation_energy_eV_per_atom": -0.254, "band_gap_eV": 0.75, "least_direct_gap_eV": 0.86, "magnetic_order": "antiferromagnetic", "net_spin_moment_μB_per_formula_unit": 0.0, "largest_atomic_spin_moment_μB": 1.15}, "structure": {"cell": {"a": 5.83, "b": 10.093, "c": 7.64, "beta": 105.58}, "sites": [["Ni", "4g", 0, 0.1665, 0], ["P", "4i", 0.4476, 0, 0.8519], ["S", "4i", 0.228, 0, 0.2062], ["S", "8j", 0.2452, 0.3275, 0.2057]], "relaxed_in": "PBE", "starting_structure": "a calculated one from the Materials Project", "before_relaxation": {"space_group": "C2/m", "cell": {"a": 5.82, "b": 10.084, "c": 6.896, "beta": 106.22}, "sites": [["Ni", "4g", 0, 0.1669, 0], ["P", "4i", 0.4448, 0, 0.8351], ["S", "4i", 0.2305, 0, 0.2293], ["S", "8j", 0.2492, 0.3271, 0.2292]]}}, "notes_on_the_results": {"notes": ["Relaxed NiPS₃: space group C2/m, 10 atoms in the primitive cell, 21.65 Å³ per atom, 2.85 g/cm³", "Neighbours: Ni has 6 S at 2.44 Å [NiS₆ octahedron, angles 85 to 96°]. P has 3 S (2 at 2.05 and 1 at 2.06 Å) and 1 P at 2.18 Å. S1 has 1 P at 2.06 Å and 2 Ni at 2.44 Å. S2 has 1 P at 2.05 Å and 2 Ni at 2.44 Å. The shortest Ni–Ni distance is 3.36 Å.", "The strongest bonds, judged by their lengths, form layers, and the shortest contact between those is S–S at 4.68 Å.", "Formation energy: −0.254 eV per atom, from ferromagnetic fcc Ni (space group Fm-3m), black P (space group Cmce; measured enthalpies usually start from red P or else from white P, which lies higher) and orthorhombic S₈ (space group Fddd).", "Magnetism: antiferromagnetic, with no net moment. Spins are opposed in 1/3 of the Ni–Ni pairs at 3.37 Å. The spins form (010) layers 1.7 to 3.4 Å apart, two up and two down. The moments within atomic spheres, whose radii are about 0.4 of each atom's shortest bond and so grow with it, are Ni ±1.15, S2 ±0.08 μB.", "This is the lowest state found from 16 collinear starts. On the structure relaxed from parallel spins, rougher runs with fewer k-points give the states these energies in meV per Ni, by the share of Ni–Ni pairs that are opposed: 1/3 at 3.37 Å and half at 7.60 Å, −108; 1/3 at 3.37 Å and all at 7.60 Å, −108; this order (1/3 at 3.37 Å and none at 7.60 Å), −108; all at 3.37 Å and none at 7.60 Å, −98; parallel, 0. With each relaxed and with the full k-points, this state lies 111 meV per Ni below parallel spins. The list leaves out further states, from −98 up. In the list, the state at 0 is a metal.", "Band gap (PBE): 0.75 eV, indirect. The least direct gap is 0.86 eV. That is in the zone of the magnetic cell, which is twice as large as the crystal's primitive cell and folds its bands."]}, "run_times": {"this_calculation": ["PBE single point, 10 runs (10 atoms): from 5 s (180 k-points, light settings) to 22 s (180 k-points, spin-polarised, light settings) on 4 vCPUs (AMD EPYC), summing to 2.1 min.", "PBE single point, 11 runs (20 atoms, spin-polarised, light settings): from 6 s (96 k-points) to 19 s (80 k-points) on 16 vCPUs, summing to 1.9 min.", "PBE relaxation, 7 runs (spin-polarised): from 6 s (10 atoms, 100 k-points, 2 steps) to 37 s (20 atoms, 54 k-points, 11 steps) on 16 vCPUs, summing to 1.9 min.", "PBE single point with band energies, 2 runs (20 atoms, 90 k-points, spin-polarised): 18 s (bands at 39 k-points) and 29 s (bands at 128 k-points) on 16 vCPUs.", "Together these used 81 vCPU-minutes."]}}